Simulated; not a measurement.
{"formula": "BaCoRhO6", "space_group": "P1", "property": "altermagnetism and spin splitting", "method": {"name": "r²SCAN+U (U = 2.3 eV on Co)", "program": "dft", "known_error": "Its classing of a given order agreed with a second analysis for all 137 antiferromagnets in our tests, so it is as sure as the calculated order and structure."}, "notes": ["These values belong to the calculated collinear order, which may well not be the real one, and another order would have others.", "The remaining notes are on the crystal's structure and ground state.", "The crystal's structure is within 0.1 Å of space group P312.", "r²SCAN+U can choose the wrong magnetic order, or give one to a crystal that really has none.", "With a U, an order of the d orbitals can distort a crystal far more than it really does."], "caution": "The crystal's structure or ground state is in some doubt; see the notes after the results.", "values": {"is_altermagnet": false, "largest_spin_moment_within_a_sphere_μB": 1.05}, "structure": {"cell": {"a": 4.994, "b": 5.038, "c": 5.786, "alpha": 89.84, "beta": 89.55, "gamma": 60.61}, "sites": [["Ba", "1a", 0, 0, 0], ["Co", "1a", 0.3301, 0.3272, 0.5013], ["Rh", "1a", 0.6652, 0.6685, 0.5013], ["O", "1a", 0.0071, 0.6154, 0.3177], ["O", "1a", 0.0115, 0.3771, 0.6843], ["O", "1a", 0.3742, 0.0157, 0.3205], ["O", "1a", 0.3749, 0.6124, 0.6815], ["O", "1a", 0.6132, 0.0041, 0.687], ["O", "1a", 0.6191, 0.3737, 0.323]], "relaxed_in": "r²SCAN+U (U = 2.3 eV on Co)", "starting_structure": "a calculated one from the Alexandria database"}, "ground_state": {"method": "r²SCAN+U", "program": "dft", "energy_above_hull_meV_per_atom": 93, "magnetic_order": "antiferromagnetic"}, "notes_on_the_results": {"notes": ["In the calculated order, spins are opposed in half of the Co–Rh pairs at 2.89 Å and in none at 2.93 Å. The real crystal's pattern can be another.", "It isn't an altermagnet, since a translation takes one spin's atoms to the other's, which makes the two spins' bands the same at every k-point. None of the orders that were searched is one.", "The remaining notes are on the crystal's structure and ground state.", "The crystal's relaxation began in space group P312 with 9 atoms in the primitive cell, and didn't keep that symmetry.", "The crystal has moments on Rh, which has no U, and in our tests on such compounds the gap in r²SCAN+U was typically a third of HSE06's.", "The ground state leaves out spin–orbit coupling, which is strong on Rh, and can change or remove the moments, and with them the order and any gap."]}}